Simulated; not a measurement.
{"step": "SiHCl3* → SiCl3* + H*", "covered_by": "CO*, 10 in the cell, or 8.1 a nm²", "face": "tetragonal MoSi₂(112)", "about": "Part of a network of reactions for the thermal atomic layer deposition of MoSi2 on itself. The slab was cut from the crystal at rev-vdW-DF2's lattice (a = 3.215, c = 7.867 Å), and is 8.3 Å thick, with its lowest 57% of atoms held and Si outermost. In rev-vdW-DF2 it had the lowest surface energy of 19 endings of 9 low-index faces that aren't polar, each in its smallest cell, at chemical potentials midway between those of the film's equilibria with its two neighbouring solids. In rev-vdW-DF2's tests of this slab with Cl, CO and an adatom, a finer k-mesh than the energies' moved an energy of adsorption by up to 0.02 eV (1.8%), a wider cell (where the site was the same) by 0.03 eV (2.3%), and more held layers by 0.09 eV (7.4%), where the percentages are of those energies' mean size. Its outer atoms shift off their symmetric places, in patterns that lie within 0.02 eV a cell of one another. The film is taken to be this form of the crystal, though it may grow in another, or be amorphous.", "method": "Plane-wave PAW DFT in our DFT code. rev-vdW-DF2 made the structures and vibrations, from starts that learned potentials proposed, and r²SCAN+rVV10, optB88-vdW and RPBE are single points on those structures. optB88-vdW is close kin to rev-vdW-DF2, so their agreement shows little. RPBE has no dispersion, so it binds large fragments too weakly, to the slab and to each other. A star marks what is adsorbed. Energies are electronic, with no zero-point energy unless they say so. PET-MAD ran with D3 dispersion. The slab is Mo24Si60, with its lowest 48 atoms held, in a cell of 1.24 nm² by 27.5 Å, with a dipole correction. Its k-mesh is 2×2 shifted for structures and 3×3 for energies, which are extrapolated from a Gaussian smearing of 0.2 eV. Each energy had a search for lower electronic states. rev-vdW-DF2's also tested for a magnet, and the other methods have spin only where it found one. In a bond or a structure the slab's atoms are marked (s) and the layer's (l), and z is from the slab's highest atom under the layer alone. Atoms count as bonded within 1.22 times the sum of their covalent radii plus 0.1 Å, and hollows of different stacking aren't told apart. Wavenumbers are with the slab held still, so by the reduced mass the stretch of a bond to one of its atoms is too low, by up to about half where that atom is much the lighter. The layer is held still too, so the stretch of a heavy atom's bond to one of its light atoms can be several times too low. The layer's copies are spectators, and whatever the equation names is added to them. Every structure has that same count, which stay whole on the slab but are arranged anew, and its energy is taken against the layer alone, as its own search arranged it, which needn't be the lowest way. What is added can squeeze the spectators into the rest of a small cell, which can cost more than on a wide face at this coverage. Only a metal atom that is added, bare or in a complex, may bond to spectators, and not if one of its ligands is their like. Any other bond to one counts as another species, and so as another step. Whether such a layer would form, or last at a process's temperature, isn't tested here. Each reactant and product is at its lowest found, in a cell of its own with the whole layer. But SiHCl3* was sought by landing the free molecule, so a lower form may lie behind a barrier. A path may pass through such a form, and the values still count from the given one.", "the_layer_alone_in_rev-vdW-DF2": {"copies_by_their_bonds": {"C to 1 Si": 3, "C to 1 Mo": 3, "C to 2 Si": 2, "C to 2 Si; O to 1 Si": 1, "C to 1 Mo and 1 Si": 1}, "it_rebuilds_the_face": "It moves atoms of the slab by up to about 1.6 Å."}, "search": "The learned potential PET-MAD began 18 scans and 40 guesses with the bonds half made, tried tops in 96 further arrangements of the spectators, and refined the lowest. DFT tried 2 of its lowest paths, and a lower one may exist. Moves between sites, of the spectators too, are taken to be faster than the step.", "known_errors": ["Against 15 barriers of small molecules on Ru, Rh, Ir and NiAl, derived from measurements (three are those of functionals that match molecular beams, one of them RPBE), the mean absolute error was 0.41 eV (46% of the mean size) in rev-vdW-DF2, 0.50 (55%) in r²SCAN+rVV10, 0.35 (39%) in optB88-vdW and 0.16 (18%) in RPBE. On average rev-vdW-DF2 put the 7 from the gas 0.56 eV (77%) too low, the 5 splittings on the surface 0.29 eV (31%) too low and the 3 recombinations 0.28 eV (22%) too high. In rev-vdW-DF2, 29 differences between them of over 0.2 eV (0.87 on average) were 58% off, and 86% had the right sign. So rev-vdW-DF2 missed our pass mark (0.2 eV and 25%, with differences under 50% off and 85% right in sign). RPBE met it. Trends between faces are barely tested. No measured case had a halogen, a precursor or a large ligand, or was on Mo or a silicide.", "That check is of clean faces. Among spectators only two values were checked, water's binding among O on Ru and CO's barrier to burning among O on Rh (with 0.44 of a layer, against the measured 0.5), and the mean absolute error was 0.18 eV (20% of the mean size) in rev-vdW-DF2, 0.33 (37%) in r²SCAN+rVV10, 0.18 (21%) in optB88-vdW and 0.27 (30%) in RPBE. These are too few for a pass.", "A lower arrangement may exist. A fragment that is no step's reactant has seldom had such a start.", "Of 161 random states and tops on covered faces, a search twice as long from another seed found one lower by over 0.1 eV for 29 (18%), by 1.12 eV at most, and only a higher one for 25. It found one for 1 of the 2 that had none.", "In 14 random cases with no spin in the narrower cells, VASP's r²SCAN+rVV10 gave the saddles' heights over their two ends within 0.008 eV of this program's on average (1.0% of their mean size), and 0.04 eV at worst."], "outcome": "On the lowest proposed path DFT couldn't converge this step's saddle, so the barrier is only an estimate, which may be too high or too low. The top is no stationary point: DFT relaxed it with its reacting coordinates held where PET-MAD's path was highest, and with springs on any other bond within the adsorbate that was about to part. ", "top_above_the_reactants_eV": {"clean": {"rev-vdW-DF2": 0.5, "r²SCAN+rVV10": 0.59, "optB88-vdW": 0.55, "RPBE": 0.67}}, "top_above_the_free_molecule_eV": {"clean": {"rev-vdW-DF2": 0.1, "r²SCAN+rVV10": 0.18, "optB88-vdW": 0.05, "RPBE": 0.9}}, "in_rev-vdW-DF2": {"apart": {"SiHCl3*": "it lies clear of the slab"}, "at_the_top": {"bonds_to_the_slab_Å": {"Si2–Si(s)": [2.74], "H3–Si(s)": [1.88]}, "own_bonds_Å": {"Cl1–Si2": 2.06, "Si2–H3": 1.6, "Si2–Cl4": 2.06, "Si2–Cl5": 2.08}, "bader_charge_e": -0.19, "bader_charges_e": {"Cl1": -0.69, "Si2": 2.46, "H3": -0.58, "Cl4": -0.71, "Cl5": -0.67}, "work_function_eV": {"the_layer_alone": 6.01, "with_it": 6.05}, "wavenumbers_cm-1": "91i 41 52 57 89 115 156 184 229 406 506 549 700 853 1350", "to_the_nearest_spectators_Å": ["Cl4–O(l) 3.00", "Si2–C(l) 3.28", "Cl5–O(l) 3.29"], "structure_Å": "Cl1 0.00 0.00 3.31; Si2 -1.79 -0.30 2.34; H3 -1.09 -0.19 0.90; Cl4 -2.30 -2.30 2.34; Cl5 -3.17 0.56 3.64; Si(s) -3.02 1.38 0.55; Si(s) -0.10 0.42 -0.57; O(l) -2.54 -5.16 1.45; C(l) -1.61 2.83 1.37; O(l) -5.61 1.69 1.74"}}, "notes": ["In RPBE the reactant lies above the free molecule at this structure, so barriers and rates from that state mean little there."], "doubts": ["The barrier to getting through the layer from the gas has no estimate here, and may be what limits this step.", "Some of these results are doubtful; see the notes after them."], "notes_on_the_results": {"doubts": ["SiHCl3*, with the layer, moves an atom of the slab by about 1.99 Å, so it doesn't simply lie on the face as that was cut.", "In rev-vdW-DF2 1 of 4 starts of SiHCl3* didn't stay as they were. The lowest of those moved an atom of the surface by 2.9 Å, 0.17 eV below the given state, which may be short-lived.", "The top, with the layer, moves an atom of the slab by about 2.18 Å, so it doesn't simply lie on the face as that was cut."]}, "run_times": ["a search for a fragment's layers with the learned potential PET-MAD (128 atoms): 5,764 s on 16 vCPUs (AMD EPYC).", "anneals by molecular dynamics, and relaxations with a learned potential, and not DFT (104 atoms): 109 s on one shared H100.", "relaxations with a learned potential, and not DFT (104 atoms): 1 s on one shared H100.", "rev-vdW-DF2 relaxation of a slab in our DFT code, 5 runs (104 atoms): 157 to 288 s each on 16 vCPUs (AMD EPYC, Intel Xeon).", "rev-vdW-DF2 single point on a slab in our DFT code, with a search for lower electronic states, 6 runs (104 to 109 atoms): 25 to 814 s each on 16 vCPUs (AMD EPYC, Intel Xeon).", "a search for a fragment's poses with the learned potential PET-MAD (89 atoms): 430 s on 16 vCPUs (AMD EPYC).", "a search for a step's saddles with the learned potential PET-MAD, 2 runs (89 to 109 atoms): 1,143 to 2,536 s each on 16 vCPUs (AMD EPYC).", "a search for a fragment's poses among spectators with the learned potential PET-MAD (109 atoms): 1,145 s on 16 vCPUs (AMD EPYC).", "rev-vdW-DF2 search for a saddle and its ends in our DFT code, with the learned potential PET-MAD choosing the steps (109 atoms): 1,655 s on 16 vCPUs (AMD EPYC).", "r²SCAN+rVV10 single point on a slab in our DFT code, with a search for lower electronic states, 3 runs (104 to 109 atoms): 122 to 402 s each on 16 vCPUs (AMD EPYC, Intel Xeon).", "optB88-vdW single point on a slab in our DFT code, with a search for lower electronic states, 3 runs (104 to 109 atoms): 40 to 73 s each on 16 vCPUs (AMD EPYC, Intel Xeon).", "RPBE single point on a slab in our DFT code, with a search for lower electronic states, 3 runs (104 to 109 atoms): 34 to 73 s each on 16 vCPUs (AMD EPYC, Intel Xeon).", "rev-vdW-DF2 force constants of an adsorbate by finite differences in our DFT code (109 atoms): 782 s on 16 vCPUs (AMD EPYC)."]}